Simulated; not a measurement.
{"formula": "Cr3TaS8", "space_group": "R-3m", "property": "phonon spectrum", "method": {"name": "harmonic phonons by finite displacements in r²SCAN", "program": "Our DFT code for the forces and phonopy 4.13 for the interpolation, with our own scripts for the force constants and sums", "known_error": "In our tests of r²SCAN, 11 of 136 crystals with a measured structure had an imaginary mode, and in 7 crystals whose lowest mode was at 20i to 73i cm⁻¹, VASP's lay within 9 cm⁻¹ of it."}, "notes": ["The force constants are from frozen waves at 4 distinct wavevectors, on a superlattice that is at least 13 Å across. The softest waves were calculated again with more k-points.", "The electrons are smeared by 0.15 eV, which weakens any anomaly that comes from the Fermi surface.", "The zone's boundary is listed only where a wave doubles the cell.", "The k-points can move a metal's low modes far: in our tests a denser mesh raised one by half in one metal, and made a large imaginary one real in another.", "The dispersion's lines are in the reciprocal axes of the conventional cell, and run from Γ up to the wave that doubles the primitive cell. A point with * is interpolated, which is least sure for the lowest branches, and can make a real mode imaginary.", "A negative frequency is an imaginary one.", "Wavevectors q are in the reciprocal axes of the conventional cell.", "The values leave out spin–orbit coupling.", "The remaining notes are on the crystal's structure and ground state.", "Without a U, r²SCAN can turn an insulating sulfide or selenide with moments into a metal, as r²SCAN did GaV₄S₈ in our tests, though most such metals had no gap in HSE06 either.", "r²SCAN can give a metal moments that are too large, or that the real one lacks, and can choose the wrong order."], "caution": "Some of these results are doubtful; see the notes after them.", "values": {"has_imaginary_modes": true, "most_imaginary_frequency_cm-1": -21, "most_imaginary_at": "q = (1/2, 0, 1/2)", "highest_frequency_cm-1": 385, "optical_frequencies_at_gamma_cm-1": [35, 50, 50, 112, 112, 114, 117, 143, 143, 208, 219, 219, 231, 231, 231, 239, 239, 252, 253, 253, 264, 293, 293, 296, 296, 306, 306, 309, 321, 324, 324, 341, 385], "frequencies_at_zone_boundary_cm-1": {"q = (1/2, 0, 1/2)": [-21, 35, 38, 72, 72, 88, 97, 117, 117, 121, 122, 138, 211, 211, 229, 234, 241, 241, 247, 252, 254, 259, 263, 269, 281, 285, 286, 288, 303, 307, 310, 318, 324, 333, 338, 376], "q = (0, 1/2, 1)": [40, 43, 65, 75, 78, 94, 94, 109, 115, 122, 124, 137, 208, 224, 234, 234, 244, 248, 250, 252, 263, 265, 269, 271, 275, 281, 282, 294, 297, 302, 315, 315, 319, 335, 342, 371], "q = (0, 0, 3/2)": [54, 54, 55, 55, 71, 87, 87, 103, 110, 133, 144, 144, 228, 228, 233, 233, 246, 246, 250, 250, 258, 268, 268, 270, 270, 273, 273, 273, 295, 295, 316, 331, 331, 333, 336, 371]}, "dispersion_cm-1": {"(ζ, 0, 0)": {"ζ = 0": [0, 0, 0, 35, 50, 50, 112, 112, 114, 117, 143, 143, 208, 219, 219, 231, 231, 231, 239, 239, 252, 253, 253, 264, 293, 293, 296, 296, 306, 306, 309, 321, 324, 324, 341, 385], "ζ = 3/4*": [41, 43, 56, 65, 71, 99, 101, 103, 109, 122, 133, 143, 218, 221, 232, 233, 237, 242, 249, 250, 255, 262, 263, 272, 276, 277, 284, 288, 298, 302, 312, 322, 328, 332, 340, 374], "ζ = 3/2": [40, 43, 65, 75, 78, 94, 94, 109, 115, 122, 124, 137, 208, 224, 234, 234, 244, 248, 250, 252, 263, 265, 269, 271, 275, 281, 282, 294, 297, 302, 315, 315, 319, 335, 342, 371]}, "(ζ, ζ, 0)": {"ζ = 0": [0, 0, 0, 35, 50, 50, 112, 112, 114, 117, 143, 143, 208, 219, 219, 231, 231, 231, 239, 239, 252, 253, 253, 264, 293, 293, 296, 296, 306, 306, 309, 321, 324, 324, 341, 385], "ζ = 1/3*": [33, 38, 48, 78, 80, 97, 101, 112, 117, 118, 124, 132, 209, 227, 229, 234, 237, 242, 246, 253, 254, 267, 267, 275, 278, 281, 285, 289, 300, 309, 309, 318, 320, 334, 342, 373], "ζ = 1/2": [40, 43, 65, 75, 78, 94, 94, 109, 115, 122, 124, 137, 208, 224, 234, 234, 244, 248, 250, 252, 263, 265, 269, 271, 275, 281, 282, 294, 297, 302, 315, 315, 319, 335, 342, 371]}, "(0, 0, ζ)": {"ζ = 0": [0, 0, 0, 35, 50, 50, 112, 112, 114, 117, 143, 143, 208, 219, 219, 231, 231, 231, 239, 239, 252, 253, 253, 264, 293, 293, 296, 296, 306, 306, 309, 321, 324, 324, 341, 385], "ζ = 3/4*": [34, 34, 56, 57, 57, 83, 102, 102, 113, 121, 144, 144, 220, 223, 223, 232, 237, 237, 245, 245, 252, 252, 261, 261, 284, 284, 291, 291, 299, 299, 308, 326, 328, 328, 342, 380], "ζ = 3/2": [54, 54, 55, 55, 71, 87, 87, 103, 110, 133, 144, 144, 228, 228, 233, 233, 246, 246, 250, 250, 258, 268, 268, 270, 270, 273, 273, 273, 295, 295, 316, 331, 331, 333, 336, 371]}}, "density_of_states": {"bin_width_cm-1": 20, "percent_of_modes": [0, 3, 5, 4, 5, 8, 6, 1, 0, 0, 4, 11, 12, 10, 10, 9, 7, 2, 2, 0], "percent_imaginary": 0.1}, "mean_frequency_cm-1": null, "zero_point_energy_meV_per_atom": null, "vibrational_entropy_J_per_K_mol_atoms": null, "isochoric_heat_capacity_J_per_K_mol_atoms": null}, "structure": {"cell": {"a": 6.918, "c": 16.445}, "sites": [["Cr", "9d", 0.5, 0, 0.5], ["Ta", "3a", 0, 0, 0], ["S", "6c", 0, 0, 0.2448], ["S", "18h", 0.1679, 0.8321, 0.5807]], "relaxed_in": "r²SCAN", "starting_structure": "a calculated one from the Materials Project"}, "ground_state": {"method": "r²SCAN", "program": "our DFT code", "energy_above_hull_meV_per_atom": 87, "magnetic_order": "ferromagnetic"}, "notes_on_the_results": {"notes": ["There are imaginary modes at 1 of the 4 wavevectors that were calculated. The lowest calculated mode is 21i cm⁻¹ at q = (1/2, 0, 1/2). It has 58% of its kinetic energy on Ta and 34% on Cr, and moves the atoms mostly perpendicular to c. So in r²SCAN the crystal would distort at 0 K, but that functional can invent such a mode in a magnetic metal. In our test it gave a stable ferromagnet (hcp Co) a mode of about 250i cm⁻¹ in two codes, where PBEsol has a real one at 266 cm⁻¹.", "The sums over the modes don't count as values, since they need every mode to be real. With every imaginary mode taken as a real one of the same size, the sums over the zone give a mean frequency of 215 cm⁻¹, a zero-point energy of 39.9 meV per atom, and at 298 K an entropy of 29.5 and a heat capacity of 22.5 J/(K·mol of atoms). The lowest gap in the spectrum runs from 145 to 208 cm⁻¹.", "The forces are those of its calculated ferromagnetic order at 0 K."]}, "run_times": {"this_property": ["Our DFT code, r²SCAN single point, 54 runs (spin-polarised): from 23 s (12 atoms, 784 k-points) to 5.7 min (24 atoms, 392 k-points) on 16 vCPUs, summing to 2.3 h.", "phonopy, phonon spectrum and thermal properties from given force constants (12 atoms): 2 s on 4 vCPUs (Intel Xeon).", "phonopy, phonon density of states from given force constants (12 atoms): 2 s on 4 vCPUs (Intel Xeon).", "phonopy, phonon dispersion from given force constants (12 atoms): 1 s on 4 vCPUs (Intel Xeon).", "Together these used 36 vCPU-hours."]}}